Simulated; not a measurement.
{"formula": "NdOCl", "space_group": "P4/nmm", "property": "point defect", "of": {"defect": "Se on Cl's site"}, "method": {"name": "r²SCAN supercell at one k-point, searched from several starting structures in PBEsol, relaxed in VASP, given its energies by single points in our DFT code, corrected for its size, and set against HSE06's band edges", "program": "VASP 6.6.1 for the supercells' structures, with our DFT code for their energies, our DFT code for the band edges and the permittivity, and pydefect 0.10.1 for the correction", "known_error": "Twenty-four acceptors' levels were 0.26 eV from measured ones on average, and mostly too deep; formation energies were 0.5 eV off for Schottky and Frenkel pairs, nearly all in halides, and a like calculation of neutral oxygen vacancies was 0.8 eV off. All those tests but the oxygen vacancies' had VASP's energies for the supercells, and not our DFT code's. The cells weren't relaxed again in our DFT code, which would usually change the energies only slightly. A capture's relaxation and emission peak are more sensitive to that."}, "notes": ["Charges from +3 to −1 were calculated, in a supercell of 48 atoms whose images lie 10.6 Å apart. There, at one mean-value k-point, away from Γ, VASP relaxed 17 defect structures with PBEsol, and then, with r²SCAN, the best at each charge that the defect held. A relaxation stops, often at its first step in the second functional, once it is predicted to gain under 4 meV more in the first or 8 meV in the second, and that gain is counted. One that runs out of steps may have up to 50 meV left. The size correction (after Kumagai and Oba) uses a static permittivity of 10.1 to 15.4 by axis.", "Aligned by the mean electrostatic potential, HSE06's valence-band top lies 0.67 eV below r²SCAN's, and its conduction-band bottom 0.21 eV above r²SCAN's, whose gap is 5.19 eV with the supercell's settings. The 4f electrons of Nd are held in the core, so any band edge, level or trapping that they would bring is left out. Unless it is said below, a deep level stays put while those edges move, so its depth changes by that edge's shift.", "The competing phases have Nd only as trivalent, so a real phase with another valence could raise the defect's least cost.", "No charge more positive than +3 was calculated, though it may reach one, so a level may be missing, and the formation energy too high. Only the nearest neighbours are listed, so longer bonds may be left out. HSE06 often makes so wide a gap too narrow, by a few tenths of an eV or, in the widest, by over 2 eV, so levels may lie further from one edge or both than is given, and one just inside the true gap may be missed. The edges' error also passes into the formation energies of charged states, and of those with a shallow or localised carrier.", "The remaining notes are on the crystal's structure and ground state.", "Nd is calculated as trivalent, with its 4f electrons held in the core, so their moment and levels are left out. Its PAW file is pslibrary's, regenerated with an added f projector that was set by agreement with VASP.", "The gap in r²SCAN is usually too narrow, but the 4f levels that are left out, above all Pr's and Tb's, can really lie inside a wide gap, and make the real one narrower still."], "caution": "Some of these results are doubtful; see the notes after them.", "structure": {"origin_choice": 2, "cell": {"a": 4.051, "c": 6.805}, "sites": [["Nd", "2c", 0.25, 0.25, 0.1739], ["O", "2a", 0.75, 0.25, 0], ["Cl", "2c", 0.25, 0.25, 0.6284]], "relaxed_in": "r²SCAN", "starting_structure": "a measured one from the Crystallography Open Database"}, "values": {"host_band_gap_eV": 6.07, "stable_charges": null, "transition_levels": [{"charges": "+3/+1", "above_valence_band_eV": null, "below_conduction_band_eV": null}, {"charges": "+1/0", "above_valence_band_eV": null, "below_conduction_band_eV": null}, {"charges": "0/-1", "above_valence_band_eV": null, "below_conduction_band_eV": null}], "formation_energy_with_fermi_level_at_valence_band_top_eV": {"+3": null, "+2": -1.61, "+1": null, "0": 1.43, "-1": 3.42}, "formation_energy_with_fermi_level_in_mid_gap_eV": 0.39, "growth_for_these_energies": {"favours_the_defect": "most", "chemical_potentials_from_elements_at_0_K_eV": {"Se": 0.0, "Cl": -1.86}, "in_equilibrium_with": ["elemental Se", "solid Nd₄O₄Se₃ from the Materials Project"]}, "unpaired_electrons": {"+3": null, "+1": 0, "0": 1, "-1": 0}, "capture_of_a_carrier": {"charge_before": 0, "captures": "electron", "zero_phonon_line_eV": 4.07, "relaxation_energy_eV": 0.83, "mean_phonon_energy_meV": 36, "huang_rhys_factor": 23.0, "classical_barrier_to_nonradiative_capture_eV": 3.15, "emission_peak_if_radiative_eV": 3.24, "emission_width_at_300_K_eV": 0.53}}, "ground_state": {"method": "r²SCAN", "program": "our DFT code", "energy_above_hull_meV_per_atom": 0, "magnetic_order_without_4f_moments": "none"}, "notes_on_the_results": {"notes": ["The formation energies and levels are from single points in our DFT code with r²SCAN, at the same k-point, on the structures that VASP relaxed: the perfect cell's and the defect's at charges of +3, +2, +1, 0 and −1. The elements' energies are our DFT code's too, as the chemical potentials are. The structures, the spins, the orbitals that decide which states count and the relaxation that follows a capture are VASP's. So are r²SCAN's own gap and band edges above. Our DFT code holds the 4f electrons of Nd in the core too, with an f projector that was set by agreement with VASP.", "At a charge of −1, it has 6 Nd at 3.05 to 3.75 Å, 4 O at 3.32 Å and 4 Cl at 3.45 Å, where Cl had 6 Nd at 3.09 to 3.71 Å, 4 O at 3.24 Å and 4 Cl at 3.36 Å. At a charge of 0, with one unpaired electron and 60% of the atoms' spin on one Se, it has 6 Nd at 3.09 to 3.56 Å, 4 O at 3.13 Å and 4 Cl at 3.42 to 3.45 Å, where Cl had 6 Nd at 3.09 to 3.71 Å, 4 O at 3.24 Å and 4 Cl at 3.36 Å. At a charge of +3, it has 4 O at 1.81 to 2.92 Å, 5 Nd at 3.14 to 3.23 Å and 4 Cl at 3.51 Å, where Cl had 6 Nd at 3.09 to 3.71 Å, 4 O at 3.24 Å and 4 Cl at 3.36 Å (of which 1 Nd is now 3.73 Å away), and lies 0.6 Å off the site, and 2 O atoms have moved 1.0 to 1.1 Å towards the defect's site.", "At a charge of +1 it or the atoms near it can rearrange, but the best such structure that was found didn't come out stable: it has 4 Cl at 2.27 to 3.54 Å, 5 Nd at 3.03 to 3.87 Å and 4 O at 3.28 to 3.40 Å, where Cl had 6 Nd at 3.09 to 3.71 Å, 4 O at 3.24 Å and 4 Cl at 3.36 Å (of which 1 Nd is now 3.58 Å away), and lies 0.4 Å off the site, and one Cl atom has moved 0.7 Å towards the defect's site.", "At a charge of 0 the defect can capture an electron from the conduction-band bottom, which frees 4.07 eV. The atoms then move, by 3.2 amu^½ Å in mass-weighted distance, and give 0.83 eV to phonons, so the emission peaks at 3.24 eV. Of that relaxation, 0.36 eV is the correction for the cell's size, mostly for the ions' polarisation beyond it. The motion and its forces are only those within the cell. By the forces that set off that motion, the phonons' mean energy is 36 meV, and so the Huang–Rhys factor is 23. That makes the band 0.41 eV wide at half its height in the cold, and 0.53 eV at 300 K. The two states' parabolas cross 3.2 eV up, which is the classical barrier to capture without light. Any error in HSE06's gap passes into these energies. Stiff modes rule the phonons' mean energy, so the Huang–Rhys factor is a lower bound. In our tests in GaN, this method's emission peaks were 0.15 to 0.9 eV too low.", "The closed shell at a charge of +1 came out unstable beside a stable open one, from whose structure it wasn't started. So a lower form or spin of it may have been missed, and its energy and levels aren't settled.", "Cl₂ and O₂ are taken as no richer than at 1000 K and 1 bar, and all else is at 0 K. With the Fermi level near enough to the valence-band top, or less than 2.64 eV below the conduction-band bottom, its energy is below zero, so it would form until it had pushed the Fermi level back.", "At a charge of +1 this Se may be lower if it bonds to a chalcogen atom of the host's, which the search didn't try at that charge. So the values that this is likeliest to change aren't given, and the others are for the structures that were found.", "With two or more holes, this defect may have a lower structure than the search found, since the atoms around it can then bond or move in more ways than were tried. So the values that this is likeliest to change aren't given, and the others are for the structures that were found."]}, "run_times": {"this_property": ["Our DFT code, r²SCAN single point (6 atoms, 96 k-points): 6 s on 4 vCPUs (AMD EPYC).", "Our DFT code, HSE06 single point with band energies (6 atoms, 75 k-points, bands at 5 k-points): 35 s on 16 vCPUs (AMD EPYC).", "Our DFT code, r²SCAN single point with band energies (6 atoms, 245 k-points, bands at 4 k-points): 8 s on 4 vCPUs (AMD EPYC).", "Our DFT code, r²SCAN DFPT Γ-point phonons, permittivity and Born charges with their ground state (6 atoms, 96 k-points, 384-point k-mesh for the field's response in a reduced basis, 864-point k-mesh for the sum of the electric susceptibility): 1.7 min on 4 vCPUs (Intel Xeon 6975P-C).", "pydefect, finite-size charge corrections, 21 runs: 2 to 3 s each on 4 vCPUs (Intel Xeon), summing to 44 s.", "Our DFT code, r²SCAN single point, 6 runs (48 atoms, 1 k-point): from 9 s to 19 s (spin-polarised, charged cell) on 16 vCPUs (Intel Xeon), summing to 84 s.", "Its runs, timed or not, include those on the perfect crystal, and any on an element, but not those behind its hull of competing phases."]}}